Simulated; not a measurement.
{"title": "Selective deposition: binding and first reactions of W(CO)₆ [hexacarbonyltungsten] on amorphous Si₃N₄ with 4.3 NH₂ and 4.3 NH per nm²", "notation": "A star marks what is bound to the surface. CO is carbonyl.", "series": [{"series": "Selective deposition: W(CO)₆ [hexacarbonyltungsten] on each surface", "what_changes": "the surface"}, {"series": "Selective deposition: each precursor on amorphous Si₃N₄ with 4.3 NH₂ and 4.3 NH per nm²", "what_changes": "the precursor"}], "method": {"slab": "The slab was cut from a glass that learned NEP potentials quenched from the melt, and that r²SCAN+rVV10 relaxed to zero stress. Its lower part is held, and the cut bonds there are capped with H. The learned PET-MAD-S 1.6 annealed both the glass and the slab's top, and r²SCAN+rVV10 then chose among several forms. For this record DFT relaxed all but the 39 held atoms of the slab's 105 (Si₃₁N₄₆H₂₈), in a periodic cell of 10.73 by 10.87 Å at 87° (1.16 nm²) that is 30 Å high.", "dft": "Plane-wave PAW DFT, with a cutoff of 540 eV (around which the plane waves fade out), the Γ point alone, Gaussian smearing of 0.01 eV and a dipole correction. Each gas is one molecule in a box, at the same cutoff. Structures were converged on r²SCAN+rVV10's own forces, to 0.03 eV/Å unless a doubt says otherwise, by our optimiser, in which a learned potential only chooses the next point. Each energy is then a single point with a search for lower electronic states, magnetic ones included. The values in HSE06-D3(BJ), optB88-vdW, rev-vdW-DF2 and ωB97M-V are such single points on r²SCAN+rVV10's structures, and not those methods' own minima or saddles.", "search_for_poses": "Poses of the whole molecule were proposed by the learned potential PET-MAD-S 1.6.0 and another learned potential, from 240 starts and by brief heating. DFT relaxed 7 of the lowest. The bound state is the lowest that stayed whole, of those and of the reactions' own starts, and a lower one may exist.", "search_for_reactions": "The sorts of reaction were chosen by rule, from the molecule's groups and the face's sites. Each was searched with the potential PET-MAD (PET-MAD-S 1.6, learned from r²SCAN without spin), with D3(BJ) added, from many docked starts at a few sites of each kind and from the lowest poses, by climbing from half-made bonds and by driving them. A second search with a learned potential proposed further paths. DFT followed the likeliest paths of the likeliest sorts, going by their tops and by how firmly their products are held. A product is its own path's, and a lower one may lie at another site. A saddle has a negative curvature in DFT, and was followed down on both sides. No barrier was searched for between the gas, the bound state and a path's own start. A lower path, or another reaction altogether, may exist.", "warnings": "The optimiser's points go through the program's interface for dynamics, which can warn of a trajectory's energy whenever the search jumps to an unrelated structure. A real change of electronic state at a given structure shows against its single point, and is then listed as a doubt.", "states": "All of these are r²SCAN+rVV10's, unless a key names another method. An atom's number is its place in the cell, and a bonded neighbour is any atom within about 1.3 times the sum of the covalent radii, which at a saddle can be a mere contact. Energies count from the surface before the step, with any arriving gas far away. An imaginary wavenumber is from DFT's curvature along a direction that the optimiser's model gave, so its size is a lower limit. A slab's gap and edges are those of the whole thin slab at its k-points, surface states and underside included, so they aren't the material's own. Where a molecule has no bound empty level, its LUMO is a state of its box. The dipole is the whole cell's, and is positive where its positive end is on top. Lists of vibrations hold the other atoms still, and so can give a smaller imaginary one. Positions are those of the molecule and the atoms that hold it, with the vacuum along +z."}, "known_errors": ["This method's transition states missed our check against measurements: r²SCAN+rVV10 put 18 of 19, mostly of small molecules on silicon and metals, lower against the gas than experiments do, and was off by 0.38 eV on average (76% of their mean size, or 3.7 decades in a rate at 250 °C), and rev-vdW-DF2 by 0.30 eV (59%). A second check judged r²SCAN+rVV10's mean errors by pass marks that we fixed beforehand. Its measurements are mostly of small molecules, and its desorptions mostly of weakly bound ones, near 200 K. The 55 free-energy barriers to desorption from metals were 22% off, mostly too high, which passes, but is no better than guessing one value for all (rev-vdW-DF2 was 30% off, mostly too low, and misses). Without Au and Ag r²SCAN+rVV10's error is 32%, which would miss. The 31 on bare oxides and graphite were 18% off, which passes (rev-vdW-DF2 was 29% off, and misses). The 20 prefactors of desorption were 1.5 decades off, mostly too high, which only just passes, but is no better than guessing one value for all. The 16 free-energy barriers to a first reaction on metals were 26% off, mostly too low, which misses (rev-vdW-DF2 was 26% off, mostly too low, and misses). The 14 free-energy barriers to a layer's decomposition on metals were 51% off, mostly too high, which misses, and is no better than guessing one value for all (rev-vdW-DF2 was 50% off, and misses). The worst was four times too high, in a perfect layer that left its fragments no free site, and 3 more layers gave no value. The 10 chances that a precursor reacts at a collision were 4.2 decades off, too high in 8, which misses, and is no better than guessing one value for all (rev-vdW-DF2 was 4.0 decades off, too high in 8, and misses). About half of those references are our estimates from the dose that saturates a face, whereas the calculation is for its best site. The 12 chances that H₂ or CH₄ reacts at a collision with a metal were 1.6 decades off, too high in 12, which passes (rev-vdW-DF2 was 1.0 decades off, too high in 10, and passes). The 43 full layers' densities were 27% off, which misses. On metals the outcome was right for 42 of 43 molecules that react on heating, and 18 of 27 that leave whole, which misses. Another 5 of its slowest cases hadn't ended. No rate was checked for a precursor of Mo, Ru or Hf, on a native oxide, or for any precursor on a layer.", "In r²SCAN+rVV10, 39 bound states moved by 0.02 eV on average (1% of the binding), and by 0.2 eV at most. The tops of 34 fastest reactions moved by 0.11 eV (11% of the barrier): four were lower by 0.1 to 0.5 eV, and three were higher, the worst by 0.8 and 1.2 eV. Once a slower reaction's top fell by 0.5 eV, which made it the fastest. Both searches share their potentials and their rules for sites, so they can miss the same path.", "Outside the rates, energies are electronic ones, extrapolated to no smearing, with no zero-point, thermal or entropy terms and no spin–orbit coupling. They hold for this slab and coverage, and the slab's size wasn't varied for this case.", "The face is one ideal slab, without steps, defects or impurities other than any that its description names, and it carries one such molecule in each cell.", "These are calculated steps on ideal slabs, and no forecast of whether or where a film grows, even where the methods agree. A rule that we built on such steps called 22 of 50 published cases of selective deposition rightly (44%), where always saying “no selectivity” gets 25.", "The Si₃N₄ slab isn't in its lowest form. The values here count from the slab as it was prepared, unless they say otherwise."], "doubts": ["This is one patch of 1.2 nm² of one glass, whose sites differ from each other and from other patches'. Its top has tetrahedra that share an edge, which may be unusually reactive."], "binding": {"value": {"quantity": "adsorption energy, which is negative where it binds. With its sign turned it's the barrier to desorption, if none lies in the way of adsorption", "eV": {"r²SCAN+rVV10": -0.58, "HSE06-D3(BJ)": -0.72, "optB88-vdW": -0.68, "rev-vdW-DF2": -0.47, "ωB97M-V": -0.63}, "agreement": "The slab's 5 methods with dispersion agree on the sign, and span 0.25 eV, or 43% of r²SCAN+rVV10's value."}, "relaxed_poses_above_the_lowest_in_r²SCAN+rVV10_eV": "0.00 (it reacted), 0.05 (it reacted), 0.52, 0.54, 0.55, 0.57, 0.58. These are the relaxations' own energies, before any search for a lower magnetic state.", "held_by": "no bond or hydrogen bond, going by distances", "shortest_distances_Å": {"its O to the face's H": 2.4}, "states": {"the surface alone": {"bonded_neighbours_Å": {"Si60": "N56 1.71, N67 1.71, N39 1.74, N70 1.78", "H104": "N103 1.01"}, "bader_charges_e": {"Si60": 3.2, "H104": 0.37}, "gap_eV": {"r²SCAN+rVV10": 3.77, "HSE06-D3(BJ)": 4.4}, "band_edges_from_the_vacuum_eV": {"r²SCAN+rVV10": {"highest_filled": -4.53, "lowest_empty": -0.76}, "HSE06-D3(BJ)": {"highest_filled": -5.15, "lowest_empty": -0.75}}, "dipole_e_Å": 0.48}, "the free molecule": {"bonded_neighbours_Å": {"W106": "C115 2.05, C113 2.05, C107 2.05, C117 2.05, C111 2.05, C109 2.05", "O110": "C109 1.14", "O118": "C117 1.14"}, "bader_charges_e": {"W106": 1.63, "O110": -1.17, "O118": -1.17}, "homo_lumo_gap_eV": {"r²SCAN+rVV10": 3.86, "HSE06-D3(BJ)": 4.54}}, "the bound molecule": {"bonded_neighbours_Å": {"Si60": "N56 1.71, N67 1.71, N39 1.75, N70 1.79", "H104": "N103 1.01", "W106": "C107 2.04, C115 2.05, C113 2.05, C111 2.05, C109 2.05, C117 2.06", "O110": "C109 1.14", "O118": "C117 1.14"}, "bader_charges_e": {"Si60": 3.2, "H104": 0.39, "W106": 1.64, "O110": -1.19, "O118": -1.18, "sum over the atoms from the gas": -0.04}, "gap_eV": {"r²SCAN+rVV10": 2.07, "HSE06-D3(BJ)": 3.07}, "dipole_e_Å": 0.28}}, "vibrations": {"method": "r²SCAN+rVV10, harmonic, with imaginary wavenumbers written as negative", "moving_atoms": "C6O6W", "zero_point_energy_less_the_reactants_eV": 0.01, "wavenumbers_per_cm": [2161, 2064, 2057, 2039, 2022, 2019, 605, 603, 602, 541, 538, 537, 489, 487, 485, 447, 434, 433, 396, 394, 391, 363, 359, 356, 108, 97, 95, 93, 85, 79, 69, 67, 63, 40, 35, 30, 26, 15, 13]}, "positions_Å": "N39 2.83 -0.29 10.81; N56 4.74 1.27 12.24; Si60 3.78 -0.15 12.27; N67 4.65 -1.58 12.60; N70 2.34 -0.04 13.32; N103 1.01 1.81 14.91; H104 0.42 1.21 15.47; W106 3.58 -1.92 17.20; C107 5.46 -2.66 17.47; O108 6.52 -3.07 17.60; C109 4.40 -0.51 15.96; O110 4.95 0.28 15.35; C111 3.86 -0.64 18.77; O112 4.03 0.06 19.66; C113 3.37 -3.30 15.70; O114 3.30 -4.14 14.93; C115 2.83 -3.30 18.51; O116 2.43 -4.08 19.24; C117 1.69 -1.15 16.93; O118 0.63 -0.73 16.86"}, "reactions": [{"sort": "loss of its CO to the gas", "equation": "W(CO)₆ → W(CO)₅* + CO", "reacting_bonds": {"where_the_path's_search_began": "at an NH₂ bonded to one Si", "bonds_to_form": ["W106–N103"], "bonds_to_break": ["W106–C107"]}, "outcome": "One saddle was found on the path.", "values": [{"quantity": "barrier, from the bound molecule to the highest saddle", "eV": {"r²SCAN+rVV10": 1.28, "HSE06-D3(BJ)": 1.36, "optB88-vdW": 1.25, "rev-vdW-DF2": 1.27, "ωB97M-V": 1.39}, "agreement": "The slab's 5 methods with dispersion span 0.14 eV, or 11% of r²SCAN+rVV10's value."}, {"quantity": "energy of the highest saddle, from the reactants apart", "eV": {"r²SCAN+rVV10": 0.7, "HSE06-D3(BJ)": 0.64, "optB88-vdW": 0.57, "rev-vdW-DF2": 0.8, "ωB97M-V": 0.75}, "agreement": "The slab's 5 methods with dispersion agree on the sign, and span 0.23 eV, or 33% of r²SCAN+rVV10's value."}, {"quantity": "reaction energy with all the products on the surface, from the reactants apart", "eV": {"r²SCAN+rVV10": -0.28, "HSE06-D3(BJ)": -0.5, "optB88-vdW": -0.45, "rev-vdW-DF2": -0.18, "ωB97M-V": -0.46}, "agreement": "The slab's 5 methods with dispersion agree on the sign, and span 0.32 eV, or 114% of r²SCAN+rVV10's value."}, {"quantity": "reaction energy with the by-product in the gas, from the reactants apart", "eV": {"r²SCAN+rVV10": 0.05, "HSE06-D3(BJ)": -0.14, "optB88-vdW": -0.07, "rev-vdW-DF2": 0.12, "ωB97M-V": -0.13}, "agreement": "The slab's 5 methods with dispersion disagree on the sign, and span 0.26 eV, about a value near zero."}, {"quantity": "desorption energy of the by-product, which includes the surface's relaxation afterwards, with no barrier searched for", "eV": {"r²SCAN+rVV10": 0.32, "HSE06-D3(BJ)": 0.36, "optB88-vdW": 0.38, "rev-vdW-DF2": 0.3, "ωB97M-V": 0.33}, "agreement": "The slab's 5 methods with dispersion agree on the sign, and span 0.08 eV, or 25% of r²SCAN+rVV10's value."}], "states": [{"state": "the path's start", "is": "a minimum", "energy_eV": -0.54, "lengths_Å": {"W106–N103": 4.35, "W106–C107": 2.05}, "bonded_neighbours_Å": {"N103": "H104 1.01, H105 1.01, Si71 1.72", "W106": "C115 2.04, C113 2.04, C117 2.04, C107 2.05, C111 2.05, C109 2.05", "C107": "O108 1.14, W106 2.05"}, "bader_charges_e": {"N103": -1.56, "W106": 1.64, "C107": 0.92, "sum over the atoms from the gas": -0.04}, "gap_eV": {"r²SCAN+rVV10": 2.1, "HSE06-D3(BJ)": 3.12}, "dipole_e_Å": 0.25}, {"state": "the saddle", "is": "a saddle", "energy_eV": 0.7, "lengths_Å": {"W106–N103": 2.79, "W106–C107": 2.59}, "angles_deg": {"C107–W106–N103": 66}, "imaginary_wavenumber_per_cm": 140, "bonded_neighbours_Å": {"N103": "H104 1.02, H105 1.02, Si71 1.75", "W106": "C117 1.94, C115 2.03, C111 2.04, C113 2.04, C109 2.05, C107 2.59", "C107": "O108 1.14, W106 2.59"}, "bader_charges_e": {"N103": -1.53, "W106": 1.67, "C107": 1.07}, "gap_eV": {"r²SCAN+rVV10": 2.22, "HSE06-D3(BJ)": 2.87}, "dipole_e_Å": -0.25}, {"state": "the path's end", "is": "a minimum", "energy_eV": -0.28, "lengths_Å": {"W106–N103": 2.35, "W106–C107": 4.56}, "bonded_neighbours_Å": {"N103": "H104 1.02, H105 1.02, Si71 1.77, W106 2.35", "W106": "C117 1.97, C115 2.02, C111 2.02, C113 2.05, C109 2.05, N103 2.35", "C107": "O108 1.13"}, "bader_charges_e": {"N103": -1.55, "W106": 1.65, "C107": 1.21}, "gap_eV": {"r²SCAN+rVV10": 2.83, "HSE06-D3(BJ)": 3.52}, "dipole_e_Å": -0.48}, {"state": "the surface after the step", "is": "a minimum", "lengths_Å": {"W106–N103": 2.35}, "bonded_neighbours_Å": {"N103": "H104 1.02, H105 1.02, Si71 1.78, W106 2.35", "W106": "C117 1.97, C111 2.02, C115 2.02, C113 2.05, C109 2.05, N103 2.35"}, "bader_charges_e": {"N103": -1.53, "W106": 1.65}, "gap_eV": {"r²SCAN+rVV10": 2.83, "HSE06-D3(BJ)": 3.51}, "band_edges_from_the_vacuum_eV": {"r²SCAN+rVV10": {"highest_filled": -5.92, "lowest_empty": -3.09}, "HSE06-D3(BJ)": {"highest_filled": -6.28, "lowest_empty": -2.77}}, "dipole_e_Å": -0.47}, {"state": "the leaving gas", "is": "a molecule of CO", "bonded_neighbours_Å": {"C107": "O108 1.13"}, "bader_charges_e": {"C107": 1.21}, "homo_lumo_gap_eV": {"r²SCAN+rVV10": 7.82, "HSE06-D3(BJ)": 9.19}}], "vibrations_at_its_top": {"method": "r²SCAN+rVV10, harmonic, with imaginary wavenumbers written as negative", "moving_atoms": "C6H3NO6W", "zero_point_energy_less_the_reactants_eV": 0.0, "wavenumbers_per_cm": [3546, 3441, 3436, 2122, 2053, 2030, 1991, 1979, 1949, 1545, 1169, 951, 794, 659, 633, 618, 607, 591, 575, 562, 544, 514, 500, 484, 449, 440, 428, 408, 382, 380, 360, 328, 282, 216, 211, 133, 129, 100, 100, 94, 88, 75, 71, 66, 60, 46, 36, 29, 25, 21, -150]}, "positions_Å": {"the saddle": "Si71 1.31 1.40 13.25; N103 0.99 1.78 14.93; H104 0.29 1.18 15.35; H105 0.71 2.75 15.04; W106 3.00 1.56 16.85; C107 1.90 -0.69 16.23; O108 2.11 -1.80 16.37; C109 1.49 2.61 17.77; O110 0.66 3.21 18.28; C111 3.46 3.24 15.80; O112 3.88 4.26 15.45; C113 2.99 0.27 18.43; O114 3.11 -0.34 19.40; C115 4.44 0.50 15.90; O116 5.29 -0.10 15.40; C117 4.37 2.34 17.99; O118 5.19 2.82 18.64", "the surface after the step": "Si71 1.32 1.39 13.21; N103 0.96 1.80 14.90; H104 0.11 1.32 15.21; H105 0.77 2.80 14.94; W106 2.53 1.51 16.63; C109 1.16 2.40 17.87; O110 0.48 2.90 18.64; C111 3.37 3.29 16.18; O112 3.90 4.28 15.90; C113 1.74 -0.35 16.92; O114 1.34 -1.42 17.06; C115 4.05 0.59 15.67; O116 4.98 0.04 15.27; C117 3.68 1.35 18.22; O118 4.34 1.26 19.16"}}, {"sort": "a reaction in which the face's Si–N bond parts", "equation": "W(CO)₆ → WC₆O₆*, with new covalent bonds", "reacting_bonds": {"where_the_path's_search_began": "as in a pose that reacted while it was relaxed", "bonds_to_form": ["O118–Si69", "C117–N72"], "bonds_to_break": ["Si69–N72"]}, "outcome": "One saddle was found on the path.", "values": [{"quantity": "barrier, from the bound molecule to the highest saddle", "eV": {"r²SCAN+rVV10": 1.21, "HSE06-D3(BJ)": 1.21, "optB88-vdW": 1.17, "rev-vdW-DF2": 1.11, "ωB97M-V": 1.43}, "agreement": "The slab's 5 methods with dispersion span 0.32 eV, or 26% of r²SCAN+rVV10's value."}, {"quantity": "energy of the highest saddle, from the reactants apart", "eV": {"r²SCAN+rVV10": 0.63, "HSE06-D3(BJ)": 0.49, "optB88-vdW": 0.49, "rev-vdW-DF2": 0.64, "ωB97M-V": 0.8}, "agreement": "The slab's 5 methods with dispersion agree on the sign, and span 0.31 eV, or 49% of r²SCAN+rVV10's value."}, {"quantity": "reaction energy with all the products on the surface, from the reactants apart", "eV": {"r²SCAN+rVV10": -1.1, "HSE06-D3(BJ)": -1.21, "optB88-vdW": -1.1, "rev-vdW-DF2": -0.93, "ωB97M-V": -0.91}, "agreement": "The slab's 5 methods with dispersion agree on the sign, and span 0.30 eV, or 27% of r²SCAN+rVV10's value."}], "notes": ["Where two minima follow each other on the path, the saddle between them wasn't located. They can differ in conformation or in bonding."], "states": [{"state": "the saddle", "is": "a saddle", "energy_eV": 0.63, "lengths_Å": {"O118–Si69": 2.33, "C117–N72": 1.51, "Si69–N72": 1.91}, "angles_deg": {"N72–Si69–O118": 61, "Si69–N72–C117": 99}, "imaginary_wavenumber_per_cm": 163, "bonded_neighbours_Å": {"Si69": "N50 1.74, N70 1.76, N57 1.77, N72 1.91, Si59 2.54", "N72": "H90 1.04, C117 1.51, Si59 1.83, Si69 1.91", "C117": "O118 1.24, N72 1.51, W106 2.19", "O118": "C117 1.24"}, "bader_charges_e": {"Si69": 3.13, "N72": -1.7, "C117": 0.91, "O118": -1.24, "sum over the atoms from the gas": -0.45}, "gap_eV": {"r²SCAN+rVV10": 3.21, "HSE06-D3(BJ)": 3.91}, "dipole_e_Å": -0.56}, {"state": "the path's end", "is": "a minimum", "energy_eV": -1.1, "lengths_Å": {"O118–Si69": 1.68, "C117–N72": 1.33, "Si69–N72": 3.03}, "bonded_neighbours_Å": {"Si69": "O118 1.68, N50 1.71, N70 1.73, N57 1.76", "N72": "H90 1.01, C117 1.33, Si59 1.78", "C117": "O118 1.33, N72 1.33, W106 2.19", "O118": "C117 1.33, Si69 1.68"}, "bader_charges_e": {"Si69": 3.22, "N72": -1.61, "C117": 1.02, "O118": -1.44, "sum over the atoms from the gas": -0.54}, "gap_eV": {"r²SCAN+rVV10": 3.27, "HSE06-D3(BJ)": 3.94}, "dipole_e_Å": -0.71}]}], "rates": {"about": "Rates are by transition-state theory, from each named method's energies on r²SCAN+rVV10's structures, with a value for each temperature. The spread is the range of the methods' logarithms. rev-vdW-DF2 and optB88-vdW are close kin, so their agreement shows little. Gases are ideal, with their translation, rigid rotation, symmetry number and spin. Calculated vibrations are r²SCAN+rVV10's harmonic ones, of the whole molecule and of the surface's light atoms that it engages. A small imaginary one counts as real, and any under 50 cm⁻¹ is raised to that. Estimated vibrations come from a rule of ours, which turns a gas's rigid motions into soft vibrations and is fitted to calculated ones, so their prefactors are only typical ones. On 919 calculated states, most of them outside that fit, it misses the free energy's thermal part by 12% on average (about 13-fold in a rate at 280 °C), and by far more with bulky ligands, so it's shifted to match a like calculated state where there is one. Every site is taken to cover 0.2 nm², to match the calculated one, to ignore its neighbours and to trap each molecule that strikes it while it's empty. Desorption follows from that by detailed balance. “At once” marks a constant over kT/h, about 10¹³ s⁻¹, where this theory fails and no spread is given. A reaction's rate is how fast an unreacted site is converted for good, if that were its only reaction. A product can fall back until its by-product leaves, or until a further step uses it up, which is assumed to take a second. Only the time that a site spends unreacted is counted, so a rate can exceed that step's. The rate includes the wait for a molecule, so it can't exceed the collisions, and methods that all reach that limit may still differ on the barrier. Tunnelling, other conformers and a weakly bound molecule's free gliding are left out, so the spread isn't the whole error. These are single steps on an ideal face, and not rates of growth.", "celsius": [150, 250, 350, 450], "gas_pressure_Pa": 10, "log10_collisions_with_a_site_per_second": [4.1, 4.1, 4.1, 4.0], "the_whole_molecule": {"vibrations": "calculated", "entropy_of_adsorption_J_per_mol_K_at_250_C_and_1_bar": -172, "desorption": {"log10_prefactor_per_second_at_250_C": 16.9, "arrhenius_activation_energy_eV_at_250_C": {"r²SCAN+rVV10": 0.47, "optB88-vdW": 0.57, "HSE06-D3(BJ)": 0.61, "ωB97M-V": 0.52}, "log10_rate_constant_per_second": {"r²SCAN+rVV10": [11.3, 12.4, 13.1, "at once"], "rev-vdW-DF2": [12.6, "at once", "at once", "at once"], "optB88-vdW": [10.0, 11.4, 12.2, 12.8], "HSE06-D3(BJ)": [9.6, 11.0, 11.9, 12.6], "ωB97M-V": [10.6, 11.9, 12.6, "at once"], "spread": [3.0, null, null, null]}}, "log10_share_of_sites_taken_if_it_did_not_react": {"r²SCAN+rVV10": [-7.1, -8.3, -9.0, -9.5], "rev-vdW-DF2": [-8.5, -9.4, -9.9, -10.3], "optB88-vdW": [-5.9, -7.3, -8.2, -8.8], "HSE06-D3(BJ)": [-5.5, -6.9, -7.9, -8.6], "ωB97M-V": [-6.5, -7.8, -8.6, -9.2], "spread": [3.0, 2.5, 2.0, 1.7]}}, "reactions": [{"equation": "W(CO)₆ → W(CO)₅* + CO", "vibrations": "calculated and estimated", "over_its_transition_state_from_the_bound_molecule": {"log10_prefactor_per_second_at_250_C": 12.3, "arrhenius_activation_energy_eV_at_250_C": {"r²SCAN+rVV10": 1.27, "rev-vdW-DF2": 1.25, "optB88-vdW": 1.24, "HSE06-D3(BJ)": 1.35, "ωB97M-V": 1.37}, "log10_rate_constant_per_second": {"r²SCAN+rVV10": [-2.8, 0.1, 2.1, 3.5], "rev-vdW-DF2": [-2.6, 0.3, 2.2, 3.6], "optB88-vdW": [-2.5, 0.4, 2.3, 3.7], "HSE06-D3(BJ)": [-3.7, -0.6, 1.4, 2.9], "ωB97M-V": [-4.0, -0.9, 1.2, 2.8], "spread": [1.5, 1.3, 1.1, 0.9]}}, "log10_reverse_rate_constant_per_second": {"r²SCAN+rVV10": [0.9, 3.3, 4.8, 6.0], "rev-vdW-DF2": [0.9, 3.2, 4.8, 6.0], "optB88-vdW": [0.4, 2.9, 4.5, 5.7], "HSE06-D3(BJ)": [-1.0, 1.7, 3.5, 4.8], "ωB97M-V": [-1.9, 1.0, 2.9, 4.4], "spread": [2.8, 2.3, 1.9, 1.6]}, "desorption_of_its_by_product": {"log10_rate_constant_per_second": {"r²SCAN+rVV10": [12.7, "at once", "at once", "at once"], "rev-vdW-DF2": [12.9, "at once", "at once", "at once"], "optB88-vdW": [12.0, 12.8, "at once", "at once"], "HSE06-D3(BJ)": [12.2, 13.0, "at once", "at once"], "ωB97M-V": [12.6, "at once", "at once", "at once"], "spread": [0.9, null, null, null]}}, "log10_chance_that_a_colliding_molecule_reacts_before_it_leaves": {"r²SCAN+rVV10": [-14.0, -12.2, -11.0, -10.0], "rev-vdW-DF2": [-15.2, -13.2, -11.8, -10.8], "optB88-vdW": [-12.5, -11.0, -9.9, -9.2], "HSE06-D3(BJ)": [-13.3, -11.6, -10.5, -9.6], "ωB97M-V": [-14.7, -12.7, -11.4, -10.4], "spread": [2.7, 2.2, 1.9, 1.6]}, "log10_rate_per_site_per_second_if_it_were_the_only_reaction": {"r²SCAN+rVV10": [-9.9, -8.1, -6.9, -6.0], "rev-vdW-DF2": [-11.1, -9.1, -7.7, -6.7], "optB88-vdW": [-8.4, -6.9, -5.9, -5.1], "HSE06-D3(BJ)": [-9.2, -7.6, -6.4, -5.6], "ωB97M-V": [-10.5, -8.7, -7.4, -6.4], "spread": [2.7, 2.2, 1.8, 1.6]}}, {"equation": "W(CO)₆ → WC₆O₆*, with new covalent bonds", "note": "By r²SCAN+rVV10 at 450 °C its product mostly falls back, so its rate rests on the assumed further step, and would be higher if that is quicker.", "vibrations": "calculated", "over_its_transition_state_from_the_bound_molecule": {"log10_prefactor_per_second_at_250_C": 11.3, "log10_rate_constant_per_second": {"r²SCAN+rVV10": [-2.9, -0.2, 1.7, 3.0], "rev-vdW-DF2": [-1.6, 0.8, 2.5, 3.7], "optB88-vdW": [-2.4, 0.2, 2.0, 3.3], "HSE06-D3(BJ)": [-2.8, -0.1, 1.7, 3.0], "ωB97M-V": [-5.5, -2.3, -0.1, 1.5], "spread": [3.9, 3.1, 2.6, 2.2]}}, "log10_rate_per_site_per_second_if_it_were_the_only_reaction": {"r²SCAN+rVV10": [-10.0, -8.4, -7.4, -7.5], "rev-vdW-DF2": [-10.1, -8.5, -7.9, -8.6], "optB88-vdW": [-8.3, -7.0, -6.5, -7.4], "HSE06-D3(BJ)": [-8.3, -7.0, -6.2, -6.7], "ωB97M-V": [-12.0, -10.0, -8.8, -8.8], "spread": [3.7, 3.0, 2.6, 2.1]}}]}, "run_times": ["placing of the adsorbate's starts, by geometry alone: 3 s on 4 vCPUs (AMD EPYC).", "relaxations with a learned potential, and not DFT, 2 runs (118 atoms): 4 to 57 s each on one shared H100.", "anneals by molecular dynamics, and relaxations with a learned potential, and not DFT, 3 runs (116 to 118 atoms): 13 to 51 s each on one shared H100.", "search for poses with the learned potential PET-MAD-S 1.6.0 and D3 (118 atoms): 2,764 s on 16 vCPUs (AMD EPYC).", "r²SCAN+rVV10 relaxation, with the learned potential PET-MAD choosing the steps, 13 runs (105 to 118 atoms): 36 to 322 s each on 16 vCPUs (AMD EPYC, Intel Xeon).", "r²SCAN+rVV10 single point, with a search for lower electronic states, 15 runs (105 to 118 atoms): 33 to 284 s each on 16 vCPUs (AMD EPYC, Intel Xeon).", "r²SCAN+rVV10 relaxation of a molecule in the DFT code, with the learned potential PET-MAD choosing the steps, 2 runs (2 to 13 atoms): 14 to 50 s each on 8 vCPUs (AMD EPYC).", "r²SCAN+rVV10 single point of a molecule in the DFT code, with a search for lower electronic states, 2 runs (2 to 13 atoms): 42 to 44 s each on 8 vCPUs (AMD EPYC, Intel Xeon).", "search for the step's paths with the learned potential PET-MAD and D3(BJ) (118 atoms): 6,479 s on 16 vCPUs (AMD EPYC).", "first guesses at the step's saddles with the learned potential PET-MAD and D3(BJ) (118 atoms): 685 s on 16 vCPUs (AMD EPYC).", "searches for saddles and their ends with a learned potential, and not DFT, 3 runs (118 atoms): 72 to 209 s each on one shared H100.", "turning groups about their bonds, with no energies: 3 s on 4 vCPUs (Intel Xeon).", "checks of the proposed structures with the learned potential PET-MAD and D3(BJ) (118 atoms): 296 s on 8 vCPUs (AMD EPYC).", "r²SCAN+rVV10 search for saddles and their ends in the DFT code, with the learned potential PET-MAD choosing the steps, 2 runs (118 atoms): 1,356 to 2,674 s each on 32 vCPUs (AMD EPYC, Intel Xeon).", "rev-vdW-DF2 single point of a molecule in the DFT code, with a search for lower electronic states, 2 runs (2 to 13 atoms): 16 to 24 s each on 8 vCPUs (AMD EPYC, Intel Xeon).", "optB88-vdW single point of a molecule in the DFT code, with a search for lower electronic states, 2 runs (2 to 13 atoms): 19 to 25 s each on 8 vCPUs (AMD EPYC, Intel Xeon).", "HSE06-D3(BJ) single point of a molecule in the DFT code, with a search for lower electronic states (13 atoms): 11 s on one H200.", "ωB97M-V single point of a molecule in the DFT code, with a search for lower electronic states (13 atoms): 20 s on one H200.", "HSE06-D3(BJ) single point of a molecule in the DFT code, with a search for lower electronic states (2 atoms): 15 s on 8 vCPUs (Intel Xeon).", "ωB97M-V single point of a molecule in the DFT code, with a search for lower electronic states (2 atoms): 40 s on 8 vCPUs (Intel Xeon).", "rev-vdW-DF2 single point, with a search for lower electronic states, 2 runs (105 to 118 atoms): 24 to 44 s each on 16 vCPUs (AMD EPYC).", "optB88-vdW single point, with a search for lower electronic states, 2 runs (105 to 118 atoms): 25 to 87 s each on 16 vCPUs (AMD EPYC, Intel Xeon).", "HSE06-D3(BJ) single point, with a search for lower electronic states (105 atoms): 17 s on one H200.", "ωB97M-V single point, with a search for lower electronic states (105 atoms): 24 s on one H200.", "rev-vdW-DF2 single points on 4 structures in the DFT code, with a search for lower electronic states (118 atoms): 130 s on 16 vCPUs (AMD EPYC).", "optB88-vdW single points on 4 structures in the DFT code, with a search for lower electronic states (118 atoms): 349 s on 16 vCPUs (Intel Xeon).", "HSE06-D3(BJ) single points on 4 structures in the DFT code, with a search for lower electronic states (118 atoms): 1,730 s on 16 vCPUs (Intel Xeon).", "ωB97M-V single points on 4 structures in the DFT code, with a search for lower electronic states (118 atoms): 4,331 s on 16 vCPUs (Intel Xeon).", "rev-vdW-DF2 single points on 3 structures in the DFT code, with a search for lower electronic states (118 atoms): 105 s on 16 vCPUs (AMD EPYC).", "optB88-vdW single points on 3 structures in the DFT code, with a search for lower electronic states (118 atoms): 377 s on 16 vCPUs (Intel Xeon).", "HSE06-D3(BJ) single points on 3 structures in the DFT code, with a search for lower electronic states (118 atoms): 1,173 s on 16 vCPUs (Intel Xeon).", "ωB97M-V single points on 3 structures in the DFT code, with a search for lower electronic states (118 atoms): 4,127 s on 16 vCPUs (Intel Xeon).", "r²SCAN+rVV10 force constants by finite differences in the DFT code, 10 runs (105 to 118 atoms): 118 to 1,239 s each on 16 vCPUs (AMD EPYC, Intel Xeon).", "r²SCAN+rVV10 force constants by finite differences in the DFT code (13 atoms): 1,566 s on 8 vCPUs (Intel Xeon).", "HSE06-D3(BJ) single point, with a search for lower electronic states (118 atoms): 391 s on 16 vCPUs (Intel Xeon).", "ωB97M-V single point, with a search for lower electronic states (118 atoms): 460 s on 16 vCPUs (AMD EPYC)."]}